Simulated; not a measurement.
{"formula": "BaSrGe", "space_group": "P4/nmm", "property": "refractive index and optical absorption", "method": {"name": "r²SCAN with spin–orbit coupling, by independent particles, with the shift that would give HSE06's gap without the coupling, and without excitons, local fields or phonons", "program": "dft"}, "notes": ["Optical spectrum by independent particles, in the DFT code with r²SCAN and spin–orbit coupling, on the structure that r²SCAN relaxed, without excitons, local fields or phonons. Each transition is smeared by 0.1 eV, which limits how well an onset is placed."], "caution": "Some of these results are doubtful; see the notes after them.", "values": {"refractive_index_at_589_nm": null, "onset_of_direct_absorption_at_1_per_μm_eV": null}, "structure": {"origin_choice": 2, "cell": {"a": 5.279, "c": 8.106}, "sites": [["Ba", "2c", 0.25, 0.25, 0.3736], ["Sr", "2a", 0.75, 0.25, 0], ["Ge", "2c", 0.25, 0.25, 0.7723]], "relaxed_in": "r²SCAN", "starting_structure": "a calculated one, made by putting other elements into a structure from the Materials Project or the Crystallography Open Database and relaxing it with the learned potential PET-OMat"}, "ground_state": {"method": "r²SCAN", "program": "dft", "energy_above_hull_meV_per_atom": 35, "magnetic_order": "none"}, "notes_on_the_results": {"notes": ["Since the unshifted direct gap with the coupling is so narrow, none of the figures in these notes is given as a value.", "Every transition is moved up by 0.17 eV, which without the coupling would make the least direct gap 0.27 eV, as in HSE06. The coupling narrows r²SCAN's least direct gap by 0.05 eV, to 0.05 eV, which the shift makes 0.22 eV. It narrows r²SCAN's band gap by 0.04 eV, and the same change turns the 0.27 eV in HSE06 into 0.22 eV.", "Averaged over polarisations, absorption reaches 1 per μm (10⁴ cm⁻¹) at 0.22 eV, which is at the band gap of 0.22 eV, and 10 per μm at 1.49 eV. At 589 nm (2.10 eV) it is 48 per μm.", "Some polarisation reaches 1 per μm at 0.22 eV, and at 1.02 eV all of them do, a spread of 0.79 eV. By axis, it is first reached at 0.22 eV across c and 1.02 eV along c.", "Up to 7 eV, the mean ε₂, smoothed by 0.1 eV, has a peak of 21 at 2.3 eV.", "With the ions held, the mean permittivity is 18.80 in the static limit, for a long-wave index of 4.34 and a birefringence of 0.617. At 589 nm the mean refractive index is 4.32 (4.17 across c and 4.76 along c), with a birefringence of 0.595. That photon's energy lies above the direct gap, so the index there is the real part of a complex one, and can change fast with the wavelength. The mean index doesn't rise from 656 nm to 486, where it is 4.63 and 2.95, so it has no Abbe number.", "Sunlight (AM1.5G) offers 69.0 mA/cm² above the band gap of 0.22 eV, of which a film 500 nm thick on a mirror, with no reflection at its front, absorbs 67.8. With only the radiative loss of a perfect absorber with that gap, the film's efficiency would be 2.1%.", "Without the coupling, by the same functional and shift, absorption would reach 1 per μm at 0.27 eV, which is at its band gap of 0.27 eV; the spread between polarisations would be 0.74 eV; at 589 nm the absorption would be 47 per μm and the index 4.33; the film's efficiency would be 3.7%.", "The shift exceeds the unshifted direct gap with the coupling, so the strength of the absorption near the edge is uncertain. With the coupling the unshifted direct gap is under 0.15 eV. In this sum one k-point at so narrow a gap stands for its whole cell of the mesh, or is missed, so the absorption near the edge and the permittivity can be out several times over.", "The remaining notes are on the crystal's structure and ground state.", "The crystal lies 35 meV per atom above another structure of this formula, one built by analogy with a form of BaCaGe, in space group Pnma.", "In r²SCAN, a gap as narrow as this crystal's is often half the real one, or less."], "on_the_method": {"known_error": "Our tests don't cover a spectrum that fails its checks."}}, "run_times": {"this_property": ["r²SCAN single point, 2 runs (6 atoms): 7 s (36 k-points) and 14 s (384 k-points) on 4 vCPUs (AMD EPYC).", "HSE06 single point with band energies, 3 runs (6 atoms, 64 k-points): from 12 s (bands at 3 k-points) to 17 s (bands at 4 k-points) on 16 vCPUs (AMD EPYC), summing to 43 s.", "r²SCAN+SOC single point with band energies (6 atoms, 128 k-points, with a search for the band edges over many further k-points): 9 s on 16 vCPUs (AMD EPYC).", "r²SCAN+SOC ground state and band symmetries (6 atoms, 144 k-points): 22 s on 16 vCPUs (AMD EPYC).", "r²SCAN+SOC single point with independent-particle optics (6 atoms, 128 k-points, 8,192-point k-mesh for the optics, 186 bands): 4.8 min on 16 vCPUs (AMD EPYC).", "r²SCAN single point with independent-particle optics (6 atoms, 128 k-points, 8,192-point k-mesh for the optics, 93 bands): 52 s on 16 vCPUs (AMD EPYC).", "r²SCAN single point with independent-particle optics (6 atoms, 256 k-points, 93 bands, k·p interpolation between the k-points): 43 s on 4 vCPUs (AMD EPYC).", "Together these used 1.9 vCPU-hours."]}}